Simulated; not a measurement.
{"formula": "Y2Pd4ZnGa3", "space_group": "P-4m2", "property": "Bader charges", "method": {"name": "r²SCAN, with Bader's analysis of the density", "program": "our DFT code", "known_error": "In our tests on over 100 crystals, our DFT code's and VASP's mean charges of an element differed by 0.01 e in the median, and by about 0.3 e at most, in perchlorates, where our DFT code's match a calculation with all the electrons."}, "notes": ["Sites are numbered by element in the order of the structure's list, and are given only where an element's atoms differ by 0.05 e or more.", "A Bader charge is not an oxidation state: in a salt it's usually smaller, and in an alloy it also counts how the atoms share the space.", "Our own script averages the atoms' charges, and gives any maximum of the density on a bond between two like atoms of a non-metal or metalloid to those atoms.", "Electrons between the atoms, as in an electride, count as an atom's unless the density has a maximum there."], "values": {"mean_charges_e": {"Y": 1.79, "Pd": -1.0, "Zn": 0.13, "Ga": 0.09}, "charges_of_unlike_sites_e": {"Pd1": -0.7, "Pd2": -0.71, "Pd3": -1.29, "Ga1": 0.13, "Ga2": 0.07}, "mean_basin_volumes_Å3": {"Y": 16.0, "Pd": 21.6, "Zn": 14.8, "Ga": 16.1}}, "structure": {"cell": {"a": 4.056, "c": 11.038}, "sites": [["Y", "2g", 0, 0.5, 0.2563], ["Pd", "1a", 0, 0, 0], ["Pd", "1b", 0.5, 0.5, 0], ["Pd", "2g", 0, 0.5, 0.6426], ["Zn", "1c", 0.5, 0.5, 0.5], ["Ga", "1d", 0, 0, 0.5], ["Ga", "2g", 0, 0.5, 0.8661]], "relaxed_in": "r²SCAN", "starting_structure": "a calculated one from the Alexandria database"}, "ground_state": {"method": "r²SCAN", "program": "our DFT code", "energy_above_hull_meV_per_atom": 27, "magnetic_order": "none"}, "run_times": {"this_property": ["Our DFT code, r²SCAN single point with Bader charges (10 atoms, 486 k-points): 49 s on 4 vCPUs (AMD EPYC)."]}}